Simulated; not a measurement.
{"material": "amorphous Al₇₄Sr₁₅Zr₁₁ oxide", "nominal_atomic_percent": {"Al": 29.84, "O": 59.68, "Sr": 6.05, "Zr": 4.44}, "how_its_cells_were_made": "The learned potential PET-MAD-S 1.6 cooled 6 melts of about 100 atoms (starting temperature 3200 to 3700 K) at 71 to 80 K/ps, with its pressure corrected to DFT's, to 45% of their starting temperature, and then to 300 K in a few ps. VASP, in r²SCAN+rVV10 without spin, then relaxed each glass's atoms and volume at 0 K. Springs kept the hot anions from pairing. So fast a quench leaves more disorder than a real glass has, and the composition may really crystallise or unmix.", "cell": "Number 5 of 6. One cell's values scatter about the glass's.", "atoms_in_the_cell": {"Al": 30, "O": 59, "Sr": 6, "Zr": 4}, "structure": {"method": "A learned potential's quench, last relaxed in r²SCAN+rVV10 by our DFT code.", "cubic_cell_side_angstrom": 10.799, "positions_angstrom": {"Al": [[10.73, 9.89, 5.63], [7.56, 6.01, 4.91], [3.19, 10.26, 4.24], [8.47, 8.68, 3.43], [6.94, 3.06, 4.25], [5.41, 7.74, 3.67], [7.5, 4.53, 0.01], [3.9, 2.44, 4.11], [6.24, 8.25, 9.5], [1.7, 3.82, 5.21], [3.75, 10.43, 1.37], [7.96, 0.7, 5.04], [9.4, 1.82, 0.55], [0.71, 5.7, 1.56], [3.19, 6.27, 9.09], [0.15, 0.38, 8.99], [2.77, 6.44, 3.63], [8.19, 6.5, 7.99], [9.42, 2.91, 8.65], [5.87, 10.76, 3.55], [9.96, 2.3, 5.63], [10.67, 8.72, 8.33], [8.7, 5.37, 2.6], [7.34, 7.63, 1.05], [4.12, 7.28, 0.88], [10.76, 6.08, 9.55], [0.92, 4.19, 7.95], [6.58, 2.15, 7.37], [5.96, 4.44, 8.74], [8.89, 9.7, 0.19]], "O": [[1.43, 4.19, 1.03], [8.25, 2.62, 5.4], [5.93, 3.76, 10.43], [6.73, 8.11, 2.62], [4.71, 9.22, 4.29], [7.62, 4.6, 3.76], [2.57, 10.22, 2.63], [10.23, 1.78, 9.75], [3.38, 8.86, 0.5], [4.39, 0.78, 4.4], [5.72, 7.33, 0.15], [10.68, 1.51, 1.7], [9.73, 7.22, 8.63], [5.37, 9.72, 9.24], [1.13, 4.9, 6.37], [5.38, 10.67, 1.88], [10.38, 9.76, 10.02], [10.37, 10.33, 7.53], [1.38, 6.88, 2.7], [3.77, 7.67, 8.13], [1.88, 0.55, 8.77], [8.52, 6.0, 6.35], [6.86, 7.64, 7.99], [3.23, 6.11, 0.03], [6.2, 3.85, 7.09], [0.38, 8.27, 6.57], [2.26, 3.12, 8.37], [2.86, 7.21, 5.21], [1.61, 8.69, 8.75], [10.07, 8.97, 4.23], [1.78, 10.07, 5.32], [4.94, 1.78, 8.19], [5.99, 6.75, 5.0], [7.79, 2.34, 8.63], [7.52, 5.31, 9.17], [0.37, 2.93, 4.51], [2.55, 4.75, 4.01], [2.94, 2.65, 5.67], [3.6, 0.61, 10.72], [8.6, 3.36, 0.65], [3.55, 10.19, 7.23], [8.97, 8.75, 1.7], [6.85, 0.7, 6.43], [4.35, 5.08, 8.56], [2.82, 2.35, 2.73], [7.84, 5.89, 1.14], [8.63, 6.83, 3.72], [10.36, 4.86, 2.66], [5.26, 3.48, 4.36], [10.2, 4.48, 8.98], [7.72, 8.59, 10.37], [7.4, 9.88, 4.35], [6.98, 1.4, 3.63], [8.31, 0.48, 0.48], [4.18, 6.94, 2.65], [1.52, 5.76, 8.78], [10.79, 6.67, 0.35], [10.51, 2.71, 7.24], [9.75, 0.59, 5.24]], "Sr": [[6.14, 1.09, 10.48], [5.85, 9.34, 6.63], [3.38, 3.5, 10.61], [0.67, 9.0, 1.81], [10.71, 6.56, 5.0], [4.4, 5.15, 6.09]], "Zr": [[3.31, 9.83, 9.37], [0.94, 2.92, 2.48], [3.13, 1.58, 7.48], [2.41, 8.48, 6.75]]}}, "density": {"method": "The volume that VASP's r²SCAN+rVV10 gave after the learned potential's quench.", "known_error": "It was 4% from the measured density (root mean square) in 45 oxide glasses and dense films.", "g_per_cm3": 3.49}, "thermal_conductivity": {"method": "Calculated by the harmonic theory of Allen and Feldman, in r²SCAN+rVV10 without spin, by our plane-wave PAW DFT code. That relaxed the cell's atoms again at its volume, to 0.003 eV/Å, and found its force constants by perturbation theory, at 500 eV and Γ. They were interpolated to 4×4×4 wavevectors, with the long-ranged forces of the Born charges. A mode's diffusivity sums its couplings to the others by the heat flux, and we gave that sum's delta function a Gaussian's standard deviation of 1.4 meV, which is four spacings of the lower half of the modes. The modes have Bose–Einstein statistics, and the structure is frozen at every temperature. Anharmonicity, the long free paths of sound waves, any electrons' heat and a film's interfaces are left out.", "known_error": "It usually reads low, and it failed its check on films. For about 55 bulk oxide glasses at room temperature, it gave a median 0.8 of the measured value, and 0.65 to 1.1 for eight in ten. About a quarter of those were measured as diffusivities, which we multiplied by our own heat capacities. For 19 oxide and nitride films the median was 0.8 too, but that range was 0.5 to 1.6, and it predicted the changes between one laboratory's films no better than assuming none. In–Zn and In–Ga–Zn oxides read 0.45 to 0.75, and no oxide of Hf or Zr could be checked. Other temperatures are nearly unchecked, and the cold values can be much lower still, as Si₃N₄'s was at 100 K.", "at_300_k_w_per_m_k": 1.03, "along_x_y_and_z_at_300_k_w_per_m_k": [1.09, 0.98, 1.01], "by_temperature_w_per_m_k": {"100 K": 0.457, "150 K": 0.672, "200 K": 0.829, "250 K": 0.944, "300 K": 1.03, "400 K": 1.14, "500 K": 1.2, "600 K": 1.24}}, "dielectric_response": {"method": "Perturbation theory in r²SCAN+rVV10 by our DFT code, on a shifted 2×2×2 mesh, with the ions' part from the harmonic modes at Γ. One soft mode can dominate that part in a cell.", "known_error": "These weren't themselves checked against measurements. In 356 oxide cells both constants were a median 2% above those of a method in VASP, whose static constant erred by about 25% against measured oxides. That one was 1.6 to 1.8 times too high for five of nine films with much La or Zr, and only 0.4 to 0.6 of the four highest measured constants, those of Nb₂O₅, SrTa₂O₆, LaLuO₃ and a bismuth borate.", "electronic_dielectric_constant": 2.91, "static_dielectric_constant": 9.19, "mean_born_charges_e": {"Al": 2.68, "O": -1.9, "Sr": 2.45, "Zr": 4.17}}, "run_times": ["r²SCAN+rVV10 relaxation, perturbation theory with a field and Allen–Feldman sums in our DFT code (99 atoms): 381 s on 16 vCPUs (AMD EPYC)."]}